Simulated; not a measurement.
{"formula": "Nd3RuO7", "space_group": "Amm2", "property": "magnetic ordering temperature, exchange couplings and magnons", "method": {"name": "r²SCAN fit to collinear orders' energies, with a classical Monte Carlo", "program": "Our DFT code and UppASD 6.0.2", "known_error": "On insulators in our tests, it came within a quarter of the measured ordering temperature for 8 of 17, and was mostly too high."}, "notes": ["These values belong to the calculated collinear order, which may well not be the real one, and another order would have others.", "The couplings are from the energies of collinear orders, with the relaxed crystal held. 12 runs were made, in cells of up to 88 atoms. The k-meshes have 12 to 24 points.", "The Curie–Weiss temperature is much rougher than an ordering temperature, and can have the wrong sign where couplings compete.", "With the same couplings, quantum spins S would have mean-field and Curie–Weiss temperatures (S + 1)/S times as large as these classical ones.", "The remaining notes are on the crystal's structure and ground state.", "Nd is calculated as trivalent, with its 4f electrons held in the core, so their moment and levels are left out. Its PAW file is pslibrary's, regenerated with an added f projector that was set by agreement with VASP.", "r²SCAN can choose the wrong magnetic order, or give one to a crystal that really has none."], "caution": "Some of these results are doubtful; see the notes after them.", "structure": {"cell": {"a": 7.514, "b": 10.922, "c": 7.504}, "sites": [["Nd", "4c", 0.2475, 0, 0], ["Nd", "4d", 0, 0.2184, 0.3386], ["Nd", "4e", 0.5, 0.2252, 0.7234], ["Ru", "4c", 0.2515, 0, 0.5347], ["O", "2a", 0, 0, 0.4583], ["O", "2b", 0.5, 0, 0.6216], ["O", "4d", 0, 0.1331, 0.0582], ["O", "4e", 0.5, 0.1308, 0.0027], ["O", "8f", 0.2111, 0.1248, 0.7229], ["O", "8f", 0.2934, 0.127, 0.3628]], "relaxed_in": "r²SCAN", "starting_structure": "a calculated one from the Materials Project"}, "values": {"neel_temperature_without_4f_moments_K": null}, "ground_state": {"method": "r²SCAN", "program": "our DFT code", "energy_above_hull_meV_per_atom": 0, "magnetic_order_without_4f_moments": "antiferromagnetic"}, "notes_on_the_results": {"notes": ["The fit is too poor for any of the figures below to be given as a value. Such a misfit comes from couplings of more than two spins, from orbitals that are filled differently in different orders, or from longer couplings than could be fitted.", "They are fitted to E = −Σ J e·e over pairs of unit vectors, so a positive J favours parallel spins. There are 6 couplings, out to 7.5 Å, which take in those of longer bonds. Of the couplings, 3 are too small to tell from none, and taken as none. The fit misses the energies by 0.91 meV per spin, where those energies span 11 meV per spin. The spins are Ru 3.0 μB, by the orders' net moments. The 4f spins of Nd are left out, since those electrons are held in the core. So these results are for the other spins alone. In the real crystal the 4f spins couple to those, which can change the order, its temperature and its magnons, most where the other spins' own couplings are weak.", "The chief couplings in meV, each with the first atom's number of such neighbours and how their spins lie: Ru–Ru +2.92 (1 at 3.73 Å, parallel), −6.79 (1 at 3.78 Å, opposed), −0.59 (2 at 6.63 Å, opposed).", "All of one atom's couplings add up to: Ru +10.9 meV. In such a sum each counts as positive where it favours this order. In the model, parallel spins lie 8.0 meV per spin above this order, with the structure held.", "In the model this order is stable against every small turn, so no spiral, canting or other order lies lower.", "In a classical Monte Carlo (UppASD) it orders at 11 K, against 42 K in mean field. In one direction its order has next to no stiffness, since its layers or chains are hardly coupled or since couplings cancel, and a lone layer or chain of such spins never quite orders. So the Monte Carlo's figure is only an estimate: the temperature at which the order spreads across the finite sample that was simulated, or across one of its layers. Whether and where the real crystal orders would depend on its anisotropy and on quantum fluctuations, which are left out. The Curie–Weiss temperature is −20 K.", "Magnons, by UppASD's linear spin-wave theory without anisotropy: their band is 8.4 meV wide, and long waves travel at 3.1 km/s in the fastest direction. The long waves' speed in the slowest direction couldn't be settled.", "The remaining notes are on the crystal's structure and ground state.", "The crystal's relaxation began in space group Cmcm with 22 atoms in the primitive cell, and didn't keep that symmetry.", "The pattern of the opposed spins is in doubt, since the order that was lowest in rougher runs seems to lack a change of structure by which the ground state gained.", "Without a U, the gap in r²SCAN of a compound with moments on an open d shell can be several times too narrow.", "The ground state leaves out spin–orbit coupling, which is strong on Ru, and can change or remove the moments, and with them the order and any gap."]}, "run_times": {"this_property": ["Our DFT code, r²SCAN single point, 12 runs (spin-polarised): from 28 s (44 atoms, 24 k-points) to 86 s (88 atoms, 12 k-points) on 16 vCPUs (AMD EPYC), summing to 10 min.", "UppASD, classical Heisenberg Monte Carlo temperature scan with the model's ground state and spin waves (4 spins and 8 couplings per cell, supercells of some thousands of spins): 32 s on 16 vCPUs (AMD EPYC).", "Together these used 2.9 vCPU-hours."]}}